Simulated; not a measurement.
{"formula": "ZnTe", "space_group": "F-43m", "property": "a dopant's or impurity's charge states, levels and formation energy", "of": {"defect": "Ni on Zn's site"}, "series": ["Guests on Zn's site in ZnTe (F-43m)", "Ni on Zn's site in different crystals"], "results": {"r²SCAN+rVV10": {"method": {"name": "r²SCAN+rVV10 supercell at one k-point, searched from several starting structures in PBEsol, corrected for its size, and set against HSE06's band edges, with the energies of the states that are stable or nearly so from a larger supercell of 128 atoms", "program": "VASP 6.6.1 for the supercells and the alignment of the band edges, and our DFT code for the host's permittivities, gap in HSE06 and competing phases, with our own scripts for the search, the relaxations and the size correction", "known_error": "As it's run here, against 45 measured levels of 3d metals on a site (19 in Si or Ge), this method was 0.21 eV off on average, or 17% of the gap (101% at worst), and mostly too high, where guessing mid-gap is 24% off. Any that it didn't find in the gap (8) count as at its edge. That missed our pass mark, since it often mistook the change from one guest to another. As it's run here, 30 levels of 3d metals were 0.19 eV from measured ones on average, or 22% of their mean depth, and mostly too high. Any that it didn't find in the gap (1) count as at its edge. The tests of the method as it's run here weren't blind: the calculation, and our rules for which values count, were refined after results on those cases had been seen, though nothing was fitted to them. With earlier builds and no larger supercell, a blind test passed our mark on 28 levels of Ti to Cu, nearly all in tetrahedral semiconductors, whose depths were 0.18 eV from measured ones on average (21% of the mean depth), though both in gaps of over 3.5 eV were 0.8 eV too high. Formation energies were checked only for 8 interstitial 3d metals in Si, and were 0.43 eV (16%) from measured ones on average, and mostly too low.", "formation_energies": "They are VASP's, all raised by 0.01 eV, which is our DFT code's difference from it on single points at a charge of −1, each with its own elements. That is because VASP's PAW files here are lighter."}, "values": {"host_band_gap_in_HSE06_eV": 2.32, "stable_charges": [0, -1, -2], "transition_levels": [{"charges": "0/-1", "above_valence_band_eV": 1.14, "below_conduction_band_eV": 1.18}, {"charges": "-1/-2", "above_valence_band_eV": 2.15, "below_conduction_band_eV": 0.18}], "formation_energy_with_fermi_level_at_valence_band_top_eV": {"+1": 0.83, "0": 0.69, "-1": 1.83, "-2": 3.97}, "formation_energy_with_fermi_level_in_mid_gap_eV": 0.67, "growth_for_these_energies": {"favours_the_defect": "most", "chemical_potentials_from_elements_at_0_K_eV": {"Ni": -0.01, "Zn": -0.67}, "in_equilibrium_with": ["solid NiTe (structure by analogy)"]}, "unpaired_electrons": {"0": 2, "-1": 1, "-2": 0}}, "bader_charges": {"method": "Bader's partition of r²SCAN+rVV10's density in our DFT code, on VASP's structures and spins, in units of e. They are usually much smaller than formal charges.", "by_the_cell's_charge": {"0": {"guest": 0.42, "atom_that_it_replaces": 0.6, "nearest_neighbours": [{"element": "Te", "count": 4, "mean_charge": -0.56, "in_the_perfect_crystal": -0.6}]}, "−1": {"guest": 0.22, "atom_that_it_replaces": 0.6, "nearest_neighbours": [{"element": "Te", "count": 4, "mean_charge": -0.57, "in_the_perfect_crystal": -0.6}]}, "−2": {"guest": -0.07, "atom_that_it_replaces": 0.6, "nearest_neighbours": [{"element": "Te", "count": 4, "mean_charge": -0.52, "in_the_perfect_crystal": -0.6}]}}}, "second_code": {"method": "Our DFT code repeated the stable states in r²SCAN+rVV10 as single points on VASP's structures and spins, with its own PAW files and its own energies of the elements. It then searched each for a lower electronic state, with the spin free and the atoms held. The structures, the band edges, any change in a larger supercell and any hydrogen-like estimate are taken from the first calculation, so those aren't checked.", "levels_above_valence_band": {"(0/−1)": {"VASP_eV": 1.14, "dft_eV": 1.15, "difference_as_percent_of_the_gap": 0.6}, "(−1/−2)": {"VASP_eV": 2.15, "dft_eV": 2.2, "difference_as_percent_of_the_gap": 2.3}}, "formation_energy_from_the_elements_in_mid_gap": {"VASP_eV": 1.3, "dft_eV": 1.32, "difference_as_percent": 1.2}, "search_by_charge": {"0": "It found no state more than 0.05 eV lower.", "−1": "It found no state more than 0.05 eV lower.", "−2": "It found no state more than 0.05 eV lower."}}, "g0w0": {"method": "Our DFT code ran G₀W₀ from r²SCAN, without spin–orbit coupling, on the host's own cell, with a k-mesh of 4×4×4, and on the defect's closed shells, with the supercell's 54 sites and one k-point. A closed shell's quasiparticle gives the level with the atoms held, and our own code corrects that for the cell's size, taking its charge as a point. VASP's energy of the relaxation that follows is added where an electron leaves, and subtracted where one arrives. A level that takes several electrons at once is the mean of its steps. These levels weren't converged in the cell's size or checked against measurements, and a d or f level can depend strongly on the functional from which G₀W₀ starts.", "host's_gap_eV": 2.53, "levels": {"(−1/−2)": {"r²SCAN+rVV10's_level_as_percent_of_HSE06's_gap": 92, "G₀W₀'s_level_above_its_valence_band_eV": 2.56, "as_percent_of_its_gap": 101, "steps": [{"from_charge": -2, "to_charge": -1, "G₀W₀'s_level_with_the_atoms_held_eV": 2.37, "r²SCAN+rVV10's_relaxation_energy_eV": 0.23, "change_in_a_larger_supercell_eV": -0.04}]}}}}, "HSE06": {"method": {"name": "HSE06 supercell at one k-point, with the atoms relaxed from where r²SCAN+rVV10 left them after a search in PBEsol, and corrected for its size, with r²SCAN+rVV10's changes of energy in a larger supercell of 128 atoms", "program": "Our DFT code, after the semilocal runs in VASP 6.6.1, with our own scripts for the search, the relaxations and the size correction", "known_error": "As it's run here, against 45 measured levels of 3d metals on a site (19 in Si or Ge), this method was 0.18 eV off on average, or 16% of the gap (101% at worst), where guessing mid-gap is 24% off. Any that it didn't find in the gap (7) count as at its edge. That missed our pass mark, since it often mistook the change from one guest to another. As it's run here, 30 levels of 3d metals were 0.18 eV from measured ones on average, or 21% of their mean depth. Any that it didn't find in the gap (5) count as at its edge. The tests of the method as it's run here weren't blind: the calculation, and our rules for which values count, were refined after results on those cases had been seen, though nothing was fitted to them."}, "values": {"host_band_gap_eV": 2.32, "stable_charges": [0, -1], "transition_levels": [{"charges": "0/-1", "above_valence_band_eV": 0.99, "below_conduction_band_eV": 1.33}], "capture_of_a_carrier": {"charge_before": 0, "captures": "electron", "zero_phonon_line_eV": 1.33, "relaxation_energy_eV": 0.17, "mean_phonon_energy_meV": 19, "huang_rhys_factor": 9.1, "classical_barrier_to_nonradiative_capture_eV": 1.99, "emission_peak_if_radiative_eV": 1.16, "emission_width_at_300_K_eV": 0.23}}}, "DD-RSH-CAM": {"method": {"name": "DD-RSH-CAM supercell at one k-point, with the atoms relaxed from where r²SCAN+rVV10 left them after a search in PBEsol, and corrected for its size, with r²SCAN+rVV10's changes of energy in a larger supercell of 128 atoms", "program": "Our DFT code, after the semilocal runs in VASP 6.6.1, with our own scripts for the search, the relaxations and the size correction", "known_error": "As it's run here, against 42 measured levels of 3d metals on a site (19 in Si or Ge), this method was 0.23 eV off on average, or 19% of the gap (89% at worst), where guessing mid-gap is 24% off. Any that it didn't find in the gap (7) count as at its edge. That missed our pass mark, since it often mistook the change from one guest to another. It gave no value for 3 more. As it's run here, 27 levels of 3d metals were 0.44 eV from measured ones on average, or 51% of their mean depth. We count that as a miss. Any that it didn't find in the gap (7) count as at its edge. It gave no value for 3 more, which may be the harder ones. The tests of the method as it's run here weren't blind: the calculation, and our rules for which values count, were refined after results on those cases had been seen, though nothing was fitted to them."}, "values": {"host_band_gap_eV": 2.81, "stable_charges": [0, -1], "transition_levels": [{"charges": "0/-1", "above_valence_band_eV": 2.21, "below_conduction_band_eV": 0.59}], "capture_of_a_carrier": {"charge_before": -1, "captures": "hole", "zero_phonon_line_eV": 2.21, "relaxation_energy_eV": 0.19, "mean_phonon_energy_meV": 19, "huang_rhys_factor": 10.3, "classical_barrier_to_nonradiative_capture_eV": 5.29, "emission_peak_if_radiative_eV": 2.02, "emission_width_at_300_K_eV": 0.24}}}}, "formation_energy_from_the_elements_in_mid_gap": {"about": "The guest comes from its element at 0 K, and any atom that it replaces returns to its own, so no compound limits their chemical potentials. The Fermi level is in the middle of HSE06's gap, and each method has its own lowest charge there. The elements have r²SCAN's structures and magnetic orders in each method, but for weak moments and moves worth under 0.05 eV, and any change that r²SCAN found in a larger supercell is added in each. Unless it's noted otherwise, the r²SCAN and rev-vdW-DF2 values are VASP's, shifted by our DFT code's difference from it on single points in r²SCAN. The HSE06 value comes from the same code and supercells as its levels, with no dispersion forces. The rev-vdW-DF2 value comes from single points in VASP on r²SCAN's structures and spins, at each charge within 0.5 eV of the lowest in r²SCAN. HSE06's and rev-vdW-DF2's formation energies haven't been checked against measurements. HSE06's value rests on elemental Ni, and a hybrid is poorly suited to a magnetic metal.", "r²SCAN+rVV10": {"program": "VASP, shifted towards our DFT code", "charge": -1, "energy_eV": 1.32}, "HSE06": {"program": "our DFT code", "charge": -1, "energy_eV": 0.61, "by_charge_with_fermi_level_at_valence_band_top_eV": {"0": 0.79, "−1": 1.78}}, "rev-vdW-DF2": {"program": "VASP, shifted towards our DFT code", "charge": -1, "energy_eV": 1.29}, "agreement": {"on_the_sign": "they agree", "spread_eV": 0.71, "spread_as_percent_of_the_mean_size": 66}}, "explaining_quantities": {"about": "These are for the first supercell, and the charges that came out stable, except those whose energy is only an estimate. Each functional relaxes from the last one's structure, and stops once it's predicted to gain under 8 meV more (16 in r²SCAN, after its first step), so distances may be a few hundredths of an Å off its own minimum, or still the last one's. One k-point can split bonds that should be equal, by as much as 6% for a soft centre in a narrow gap, and so a splitting of that size doesn't show a real distortion. A guest's move off its site may be false too. Orbitals are Kohn–Sham ones at the supercell's one k-point, which misses the band edges, and count from that functional's own valence-band top with no correction for the cell's charge, so they aren't transition levels. The nearest atoms needn't all be bonded.", "host_band_edges_on_r²SCAN+rVV10's_structure_with_the_mean_potentials_aligned": {"r²SCAN+rVV10": {"valence_band_top_eV": 0.0, "conduction_band_bottom_eV": 1.84}, "HSE06": {"valence_band_top_eV": -0.28, "conduction_band_bottom_eV": 2.05}}, "host_static_permittivity_in_r²SCAN_principal_values": [10.3, 10.3, 10.3], "r²SCAN+rVV10": {"moments_and_shares": "within VASP's atomic spheres", "nearest_atoms_of_the_replaced_atom_Å": {"Te": [2.63, 2.63, 2.64, 2.64]}, "by_charge": {"0": {"nearest_atoms_Å": {"Te": [2.55, 2.56, 2.59, 2.59]}, "guest_off_its_site_Å": 0.1, "largest_move_of_a_host_atom_Å": 0.11, "the_cell's_moment_μB": 2, "moment_on_the_guest_μB": 1.27, "highest_filled_orbital": {"eV": -0.02, "percent_on_the_guest": 4}, "lowest_empty_orbital": {"eV": 0.64, "percent_on_the_guest": 76}}, "-1": {"nearest_atoms_Å": {"Te": [2.53, 2.53, 2.55, 2.55]}, "guest_off_its_site_Å": 0.03, "largest_move_of_a_host_atom_Å": 0.11, "the_cell's_moment_μB": 1, "moment_on_the_guest_μB": 0.83, "highest_filled_orbital": {"eV": 0.92, "percent_on_the_guest": 82}, "lowest_empty_orbital": {"eV": 1.57, "percent_on_the_guest": 83}}, "-2": {"no_atom_moved_in_this_functional": true, "nearest_atoms_Å": {"Te": [2.44, 2.45, 2.45, 2.46]}, "guest_off_its_site_Å": 0.05, "largest_move_of_a_host_atom_Å": 0.23, "the_cell's_moment_μB": 0, "highest_filled_orbital": {"eV": 1.35, "percent_on_the_guest": 77}, "lowest_empty_orbital": {"eV": 2.62, "percent_on_the_guest": 1}}}}, "HSE06": {"moments_and_shares": "Hirshfeld's and Voronoi's, in our DFT code", "nearest_atoms_of_the_replaced_atom_Å": {"Te": [2.63, 2.63, 2.64, 2.64]}, "by_charge": {"0": {"nearest_atoms_Å": {"Te": [2.58, 2.59, 2.61, 2.61]}, "guest_off_its_site_Å": 0.11, "largest_move_of_a_host_atom_Å": 0.09, "the_cell's_moment_μB": 2, "moment_on_the_guest_μB": 1.54, "highest_filled_orbital": {"eV": -0.1, "percent_on_the_guest": 1}, "lowest_empty_orbital": {"eV": 1.52, "percent_on_the_guest": 68}}, "-1": {"nearest_atoms_Å": {"Te": [2.55, 2.56, 2.58, 2.59]}, "guest_off_its_site_Å": 0.05, "largest_move_of_a_host_atom_Å": 0.1, "the_cell's_moment_μB": 1, "moment_on_the_guest_μB": 0.94, "highest_filled_orbital": {"eV": 0.33, "percent_on_the_guest": 48}, "lowest_empty_orbital": {"eV": 3.15, "percent_on_the_guest": 1}}}}, "DD-RSH-CAM": {"moments_and_shares": "Hirshfeld's and Voronoi's, in our DFT code", "nearest_atoms_of_the_replaced_atom_Å": {"Te": [2.63, 2.63, 2.64, 2.64]}, "by_charge": {"0": {"nearest_atoms_Å": {"Te": [2.63, 2.63, 2.65, 2.65]}, "guest_off_its_site_Å": 0.1, "largest_move_of_a_host_atom_Å": 0.08, "the_cell's_moment_μB": 2, "moment_on_the_guest_μB": 1.87, "highest_filled_orbital": {"eV": -0.11, "percent_on_the_guest": 1}, "lowest_empty_orbital": {"eV": 3.4, "percent_on_the_guest": 37}}, "-1": {"nearest_atoms_Å": {"Te": [2.57, 2.57, 2.61, 2.62]}, "guest_off_its_site_Å": 0.05, "largest_move_of_a_host_atom_Å": 0.06, "the_cell's_moment_μB": 1, "moment_on_the_guest_μB": 1.0, "highest_filled_orbital": {"eV": 0.17, "percent_on_the_guest": 38}, "lowest_empty_orbital": {"eV": 3.55, "percent_on_the_guest": 0}}}}}, "structure": {"host": {"relaxed_in": "r²SCAN+rVV10", "relaxed_by": "our DFT code", "cell": {"a": 6.081}, "sites": [["Zn", "4a", 0, 0, 0], ["Te", "4c", 0.25, 0.25, 0.25]], "starting_structure": "a measured one from the Crystallography Open Database"}, "defect_in_r²SCAN+rVV10": {"supercell_vectors_Å": [[9.122, 0.0, -9.122], [0.0, 9.122, -9.122], [9.122, 9.122, 0.0]], "the_16_nearest_atoms_from_the_guest_by_charge_Å": {"0": [["Te", 1.53, 1.36, 1.53], ["Te", -1.54, 1.34, -1.54], ["Te", 1.45, -1.57, -1.47], ["Te", -1.48, -1.57, 1.45], ["Zn", 3.04, 2.93, 0.01], ["Zn", -0.02, 2.92, -3.05], ["Zn", -3.05, 2.92, -0.02], ["Zn", 0.01, 2.93, 3.04], ["Zn", 3.01, -0.09, -3.03], ["Zn", -3.03, -0.09, 3.02], ["Zn", 3.01, -3.11, -0.01], ["Zn", -0.01, -3.11, 3.01], ["Zn", 3.06, -0.11, 3.06], ["Zn", -3.03, -3.12, -0.01], ["Zn", 0.0, -3.12, -3.03], ["Zn", -3.08, -0.11, -3.08]], "-1": [["Te", 1.48, 1.42, 1.48], ["Te", -1.47, 1.43, -1.48], ["Te", -1.44, -1.53, 1.45], ["Te", 1.45, -1.52, -1.45], ["Zn", -2.99, -0.06, 3.0], ["Zn", 3.0, -0.06, -2.99], ["Zn", -3.0, 2.99, -0.05], ["Zn", 0.06, 2.99, 3.01], ["Zn", -0.04, 2.99, -3.01], ["Zn", 3.02, 2.99, 0.05], ["Zn", -3.01, 0.01, -3.02], ["Zn", 3.02, 0.01, 3.02], ["Zn", -3.0, -3.05, 0.03], ["Zn", -0.02, -3.05, 3.02], ["Zn", 0.04, -3.06, -3.01], ["Zn", 3.02, -3.05, -0.03]], "-2": [["Te", 1.4, 1.43, 1.4], ["Te", -1.4, 1.44, -1.4], ["Te", 1.43, -1.39, -1.43], ["Te", -1.43, -1.39, 1.43], ["Zn", -0.07, -2.95, 3.0], ["Zn", -2.99, -2.96, 0.09], ["Zn", 0.09, -2.96, -2.99], ["Zn", 3.01, -2.95, -0.07], ["Zn", -2.98, 0.12, -2.98], ["Zn", 2.99, 0.12, 2.99], ["Zn", -0.06, 3.02, -2.97], ["Zn", 3.01, -0.03, -2.99], ["Zn", -2.99, -0.03, 3.01], ["Zn", 0.08, 3.01, 2.98], ["Zn", -2.97, 3.03, -0.06], ["Zn", 2.99, 3.01, 0.08]]}}}, "notes": {"on all the methods": ["Charges from +2 to −2 were calculated, in a supercell of 54 atoms whose images lie 12.9 Å apart. There, at one mean-value k-point, away from Γ, VASP relaxed 39 defect structures with PBEsol, and then, with r²SCAN+rVV10, the best at each charge that the defect held. A relaxation stops, often at its first step in the second functional, once it is predicted to gain under 4 meV more in the first or 8 meV in the second (16 after its first step), and that gain is counted. One that runs out of steps may have up to 50 meV left. The size correction (after Kumagai and Oba) uses a static permittivity of 10.3. Of the structures in PBEsol, 16 began from random distortions, at charges of +1, 0, −1 and −2. Where PBEsol left other forms near the best there, the lowest few were relaxed in r²SCAN+rVV10 too. That stage found no clearly lower state that is counted.", "An electron that might trap itself beside it wasn't sought.", "Only the nearest neighbours are listed, so longer bonds may be left out.", "Every value leaves out spin–orbit coupling, which in r²SCAN+rVV10 narrows the host's gap by 0.27 eV (15%).", "The host was relaxed with its symmetry kept. On a coarser k-mesh that both codes took, VASP's gap with the supercell's PAW files differs from our DFT code's in HSE06 by −0.140 eV (−6.0%), and in DD-RSH-CAM by −0.109 eV (−3.9%). The conduction-band bottom is set by our DFT code's gap, so depths below it from VASP's cells would change by as much against VASP's own.", "DD-RSH-CAM's share of exact exchange comes from the electronic permittivity in r²SCAN, and wasn't made self-consistent.", "The search can still miss a lower structure. In 91 settled defects of a random sample, twelve further random starting structures at each charge that they held lowered the least energy at some Fermi level by over 0.1 eV in 11, in r²SCAN's first supercell. The median of those falls was 0.4 eV (17% of the gap), and the largest 1.9 eV. Counting unstable charges too, 27 of 424 states fell by over 0.1 eV. This record's values include no such further random structures.", "To scale any error here, 0.1 eV is 4.3% of this crystal's gap in HSE06. The tests and other runs of ours that the methods' notes cite mostly used earlier builds of the programs."], "on r²SCAN+rVV10": ["Aligned by the mean electrostatic potential, HSE06's valence-band top lies 0.28 eV below r²SCAN+rVV10's, and its conduction-band bottom 0.21 eV above r²SCAN+rVV10's, whose gap is 1.84 eV with the supercell's settings. Unless it is said below, a deep level stays put while those edges move, so its depth changes by that edge's shift.", "With r²SCAN+rVV10, VASP also relaxed the states that are stable or nearly so in a larger supercell, of 128 atoms whose images lie 17.2 Å apart, and corrected them likewise. That changed their energies by −0.04 eV at +1, +0.05 eV at 0, +0.03 eV at −1 and −0.01 eV at −2. The results include those changes, while the structures and the relaxation that follows a capture are the first cell's. Any other charge takes the change of the nearest one that was repeated. Counting from the valence-band top, the first cell alone gave (0/−1) at 1.16 eV; (−1/−2) at 2.19 eV.", "No positive state was found to be stable in the gap (though the crossing (+1/0) lies only 0.14 eV inside the valence band).", "At a charge of 0, with two unpaired electrons and 75% of the atoms' spin on one Ni, it has 4 Te at 2.55 to 2.59 Å, where Zn had 4 Te at 2.63 Å. At a charge of −1, with one unpaired electron and 87% of the atoms' spin on one Ni, it has 4 Te at 2.54 Å, where Zn had 4 Te at 2.63 Å. At a charge of −2, it has 4 Te at 2.45 Å, where Zn had 4 Te at 2.63 Å.", "Of that relaxation, 0.06 eV is the correction for the cell's size, mostly for the ions' polarisation beyond it. The motion and its forces are only those within the cell. By the forces that set off that motion, the phonons' mean energy is 17 meV, and so the Huang–Rhys factor is 10. That makes the band 0.13 eV wide at half its height in the cold, and 0.23 eV at 300 K. The two states' parabolas cross 1.5 eV up, which is the classical barrier to capture without light. Any error in HSE06's gap passes into these energies. Stiff modes rule the phonons' mean energy, so the Huang–Rhys factor is a lower bound. This isn't the light of a transition within Ni's own d or f shells, which wasn't calculated. In our tests of an earlier version of this method in GaN, emission peaks were 0.15 to 0.9 eV too low, or 4 to 26% of its gap.", "Where Ni has a partly filled d or f shell, its levels are less sure, since r²SCAN misplaces such a shell. That near the conduction-band bottom, and at so high a charge, (−1/−2) may not lie in the gap at all, given the error of the correction for the cell's size.", "With the Fermi level less than 0.50 eV below the conduction-band bottom its energy is below zero, so it would form until it had pushed the Fermi level back.", "At a charge of +1, where it isn't stable, the last carriers may be the band's own, which only so small a cell holds near the defect. The level (−1/−2) lies inside r²SCAN's own conduction band, and would leave the gap if it moved with that edge to HSE06's.", "The chemical potentials rest on energies at 0 K in r²SCAN+rVV10, by our DFT code, of the elements, the host and any competing phases, each relaxed within its symmetry and searched for lower magnetic states in small cells. Those phases were picked from lists of known and predicted crystals by earlier calculations and learned potentials' estimates, so one may have been missed. Unmeasured cells that seem to be only the host with a little of the guest weren't counted.", "The formation energy depends only on the difference between the two chemical potentials, and other pairs may give the same."], "on HSE06": ["Our DFT code then relaxed the perfect cell and four of the defect's structures in HSE06, on the same lattice but without dispersion forces. The perfect cell's atoms hardly moved. The valence-band top is the perfect cell's highest level, moved by HSE06's step from its k-point to the true top, and the gap of 2.3 eV is HSE06's by our DFT code.", "At each structure's end our DFT code searched for a lower electronic state, with the net spin free. The atoms were held in that search, so it can miss a state that is lower only once they have moved. For the states that count it found none more than 0.03 eV lower.", "With r²SCAN+rVV10, VASP also relaxed the states that are stable or nearly so in a larger supercell, of 128 atoms whose images lie 17.2 Å apart, and corrected them likewise. That changed their energies by −0.04 eV at +1, +0.05 eV at 0, +0.03 eV at −1 and −0.01 eV at −2. HSE06 wasn't run in that cell, and its energies at those charges are given the same changes. Any other charge takes the change of the nearest one that was repeated.", "As the Fermi level rises through the gap, the defect's charge goes from 0 to −1. (0/−1) lies 0.99 eV above the valence-band top and 1.33 eV below the conduction-band bottom. No positive state was found to be stable in the gap.", "Counting from the valence-band top, the study from r²SCAN+rVV10's energies, in the same gap, has (0/−1) at 1.14 eV; (−1/−2) at 2.15 eV.", "At a charge of 0, with two unpaired electrons and 77% of the atoms' spin on one Ni, it has 4 Te at 2.58 to 2.61 Å, where Zn had 4 Te at 2.63 Å. At a charge of −1, with one unpaired electron and 91% of the atoms' spin on one Ni, it has 4 Te at 2.55 to 2.59 Å, where Zn had 4 Te at 2.63 Å.", "In HSE06 some of the charge is in a band at a charge of +1, so that state is left out.", "The defect's own relaxation in HSE06 gained 0.01 eV at 0, 0.02 eV at −1 and 0.00 eV at −2.", "At a charge of 0 the defect can capture an electron from the conduction-band bottom, which frees 1.33 eV. The atoms then move, by 2.5 amu^½ Å in mass-weighted distance, and give 0.17 eV to phonons, so the emission peaks at 1.16 eV. Of that relaxation, 0.06 eV is the correction for the cell's size, mostly for the ions' polarisation beyond it. The motion and its forces are only those within the cell. By the forces that set off that motion, the phonons' mean energy is 19 meV, and so the Huang–Rhys factor is 9.1. That makes the band 0.13 eV wide at half its height in the cold, and 0.23 eV at 300 K. The two states' parabolas cross 2.0 eV up, which is the classical barrier to capture without light. Any error in HSE06's gap passes into these energies. Stiff modes rule the phonons' mean energy, so the Huang–Rhys factor is a lower bound. This isn't the light of a transition within Ni's own d or f shells, which wasn't calculated. This hybrid's light, as it's calculated here, wasn't checked against measurement.", "Where Ni has a partly filled d or f shell, its levels are less sure, since its starting structures and spins come from semilocal functionals, and a hybrid too can misplace such a shell."], "on DD-RSH-CAM": ["Our DFT code then relaxed the perfect cell and four of the defect's structures in DD-RSH-CAM, on the same lattice but without dispersion forces. The perfect cell's atoms hardly moved. The valence-band top is the perfect cell's highest level, moved by DD-RSH-CAM's step from its k-point to the true top, and the gap of 2.8 eV is DD-RSH-CAM's by our DFT code. DD-RSH-CAM's share of exact exchange falls from 100% at short range to 13% at long range, which is the inverse of the crystal's electronic permittivity, and is half way between at 0.4 Å.", "At each structure's end our DFT code searched for a lower electronic state, with the net spin free. The atoms were held in that search, so it can miss a state that is lower only once they have moved. At a charge of −2 that search didn't finish.", "With r²SCAN+rVV10, VASP also relaxed the states that are stable or nearly so in a larger supercell, of 128 atoms whose images lie 17.2 Å apart, and corrected them likewise. That changed their energies by −0.04 eV at +1, +0.05 eV at 0, +0.03 eV at −1 and −0.01 eV at −2. DD-RSH-CAM wasn't run in that cell, and its energies at those charges are given the same changes. Any other charge takes the change of the nearest one that was repeated.", "As the Fermi level rises through the gap, the defect's charge goes from 0 to −1. (0/−1) lies 2.21 eV above the valence-band top and 0.59 eV below the conduction-band bottom. No positive state was found to be stable in the gap.", "Counting from the valence-band top, the study from r²SCAN+rVV10's energies, in HSE06's gap of 2.3 eV, has (0/−1) at 1.14 eV; (−1/−2) at 2.15 eV.", "At a charge of 0, with two unpaired electrons and 94% of the atoms' spin on one Ni, it has 4 Te at 2.64 Å, where Zn had 4 Te at 2.63 Å. At a charge of −1, with one unpaired electron and 97% of the atoms' spin on one Ni, it has 4 Te at 2.57 to 2.62 Å, where Zn had 4 Te at 2.63 Å.", "In DD-RSH-CAM some of the charge is in a band at a charge of +1, so that state is left out.", "The defect's own relaxation in DD-RSH-CAM gained 0.08 eV at 0, 0.04 eV at −1 and 0.01 eV at −2.", "At a charge of −1 the defect can capture a hole from the valence-band top, which frees 2.21 eV. The atoms then move, by 2.5 amu^½ Å in mass-weighted distance, and give 0.19 eV to phonons, so the emission peaks at 2.02 eV. Of that relaxation, 0.06 eV is the correction for the cell's size, mostly for the ions' polarisation beyond it. The motion and its forces are only those within the cell. By the forces that set off that motion, the phonons' mean energy is 19 meV, and so the Huang–Rhys factor is 10. That makes the band 0.14 eV wide at half its height in the cold, and 0.24 eV at 300 K. The two states' parabolas cross 5.3 eV up, which is the classical barrier to capture without light. Any error in DD-RSH-CAM's gap passes into these energies. Stiff modes rule the phonons' mean energy, so the Huang–Rhys factor is a lower bound. This isn't the light of a transition within Ni's own d or f shells, which wasn't calculated. This hybrid's light, as it's calculated here, wasn't checked against measurement.", "Where Ni has a partly filled d or f shell, its levels are less sure, since its starting structures and spins come from semilocal functionals, and a hybrid too can misplace such a shell.", "These further numbers aren't settled. A state at a charge of +1 isn't counted, since some of the charge is in a band. If it is counted, then by DD-RSH-CAM's own states, at +1, 0, −1 and −2, (+1/0) lies 0.06 eV above the valence-band top. The energy of so spread a hole depends on the cell. At its one k-point, the perfect crystal's highest filled level lies 0.11 eV below the valence-band top, and the hole gains up to 0.20 eV by exchange with itself."]}, "run_times": ["HSE06 single point, with a search for lower states, in our DFT code, 2 runs (54 atoms): 549 to 829 s each on 8 vCPUs (AMD EPYC, Intel Xeon).", "HSE06 relaxation, with a search for lower states, in our DFT code, 5 runs (54 atoms): 258 to 2,880 s each on 8 vCPUs (AMD EPYC, Intel Xeon).", "HSE06 band edges of the host in our DFT code (2 atoms): 20 s on 16 vCPUs (AMD EPYC).", "DD-RSH-CAM single point, with a search for lower states, in our DFT code, 2 runs (54 atoms): 678 to 2,821 s each on 8 vCPUs (Intel Xeon).", "DD-RSH-CAM relaxation, with a search for lower states, in our DFT code, 5 runs (54 atoms): 323 to 15,161 s each on 8 vCPUs (AMD EPYC, Intel Xeon).", "DD-RSH-CAM band edges of the host in our DFT code (2 atoms): 23 s on 16 vCPUs (AMD EPYC).", "HSE06 single point of a reference in our DFT code, 2 runs (1 to 2 atoms): 20 to 94 s each on 8 vCPUs (AMD EPYC).", "r²SCAN+rVV10 single point, with a search for lower states, in our DFT code, 4 runs (54 atoms): 51 to 518 s each on 8 vCPUs (AMD EPYC, Intel Xeon).", "r²SCAN+rVV10 single point of a reference in our DFT code, 2 runs (1 to 2 atoms): 5 to 7 s each on 8 vCPUs (AMD EPYC, Intel Xeon).", "G₀W₀ of the host in our DFT code (2 atoms): 17 s on 16 vCPUs (Intel Xeon).", "G₀W₀ of a doped supercell in our DFT code (54 atoms): 368 s on 16 vCPUs (Intel Xeon)."]}